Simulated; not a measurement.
{"formula": "RbAgMn2Br8", "space_group": "P-3", "property": "band gap", "method": {"name": "HSE06, without phonons or spin–orbit coupling", "program": "dft", "known_error": "In our tests on 44 magnetic insulators of 3d metals, HSE06 missed the measured gap, mostly an edge of absorption, by 0.7 eV on average, and was usually too wide."}, "notes": ["The least direct gap is taken within one spin.", "HSE06's band edges were sought on its k-mesh, at points where the ground state's bands lie at or near their edges, and where its own levels pointed to a narrower gap. So a place that symmetry doesn't fix is usually taken from those bands, and is only rough.", "HSE06 can hold up moments and open a false gap in a compound that is really a metal, as many with one d electron or a mixed valence are.", "Coordinates of k are in the reciprocal axes of the conventional cell.", "The remaining notes are on the crystal's structure and ground state.", "r²SCAN+U+rVV10 can choose the wrong magnetic order, or give one to a crystal that really has none."], "caution": "The crystal's structure or ground state is in some doubt; see the notes after the results.", "structure": {"cell": {"a": 6.702, "c": 9.269}, "sites": [["Rb", "1a", 0, 0, 0], ["Ag", "1b", 0, 0, 0.5], ["Mn", "2d", "1/3", "2/3", 0.261], ["Br", "2d", "1/3", "2/3", -0.002], ["Br", "6g", -0.0256, 0.3073, 0.3279]], "relaxed_in": "r²SCAN+U+rVV10 (U = 1.7 eV on Mn)", "starting_structure": "a calculated one from the Alexandria database"}, "values": {"band_gap_eV": 0.19, "gap_type": "indirect", "valence_top_at": "Γ", "conduction_bottom_at": "near k = (0.13, 0.25, 0.37)", "least_direct_gap_eV": 0.41, "least_direct_gap_at": "near k = (0.16, 0.28, 0.37)", "sizes_of_the_largest_moments_within_atomic_spheres_μB": {"Mn": 4.29, "Ag": 0.38, "Br": 0.13}}, "ground_state": {"method": "r²SCAN+U+rVV10", "program": "dft", "energy_above_hull_meV_per_atom": 96, "band_gap_eV": 0.0, "magnetic_order": "ferrimagnetic"}, "notes_on_the_results": {"notes": ["Both edges belong to the majority spin.", "The remaining notes are on the crystal's structure and ground state.", "The Mn ions lie on a symmetry axis and, by a rough count from the net moment, may have their d level partly filled, and no run started from a Jahn–Teller distortion that alternates from ion to ion. So r²SCAN+U+rVV10 could have missed a gap that needs such a distortion, or an order of the orbitals or charges.", "The crystal comes out as a metal with its U, which suits insulators: a U favours moments, and an order of charges or orbitals that would open a gap can be missed."]}, "run_times": {"this_property": ["HSE06 single point with band energies, 3 runs (12 atoms, 48 k-points, spin-polarised): from 51 s (bands at 6 k-points) to 2.5 min (bands at 20 k-points) on 16 vCPUs (Intel Xeon), summing to 5.0 min.", "HSE06 single point with band energies (12 atoms, 48 k-points, bands at 6 k-points, spin-polarised): 79 s on 32 vCPUs (Intel Xeon).", "PBEsol+U single point, 6 runs (12 atoms, 9 k-points, spin-polarised): 11 to 19 s each on 4 vCPUs (Intel Xeon), summing to 97 s.", "PBEsol+U search for the lowest filling of the orbitals (12 atoms, 9 k-points, spin-polarised, light settings): 12 s on 4 vCPUs (Intel Xeon).", "Together these used 2.2 vCPU-hours."]}}